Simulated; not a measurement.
{"formula": "YP5O14", "space_group": "C2/c", "property": "point defect", "of": {"defect": "Mg on Y's site", "site": ["Y", "4e", 0, 0.4684, 0.25]}, "method": {"name": "r²SCAN supercell at one k-point, searched from several starting structures in PBEsol, corrected for its size, and set against HSE06's band edges", "program": "VASP 6.6.1, with our DFT code for the band edges and the permittivity, and pydefect 0.10.1 for the correction", "known_error": "Twenty-four acceptors' levels were 0.26 eV from measured ones on average, and mostly too deep; formation energies were 0.5 eV off for Schottky and Frenkel pairs, nearly all in halides, and a like calculation of neutral oxygen vacancies was 0.8 eV off."}, "notes": ["Only the nearest neighbours are listed, so longer bonds may be left out.", "The remaining notes are on the crystal's structure and ground state.", "The gap in r²SCAN is typically 20 to 30% too narrow, by our tests."], "caution": "Some of these results are doubtful; see the notes after them.", "structure": {"cell": {"a": 12.919, "b": 12.791, "c": 12.467, "beta": 91.43}, "sites": [["Y", "4e", 0, 0.0201, 0.25], ["Y", "4e", 0, 0.4684, 0.25], ["P", "8f", 0.0239, 0.3486, 0.5336], ["P", "8f", 0.146, 0.034, 0.9996], ["P", "8f", 0.1488, 0.1683, 0.6029], ["P", "8f", 0.1779, 0.2483, 0.2605], ["P", "8f", 0.1823, 0.3632, 0.8906], ["O", "8f", 0.0239, 0.3983, 0.4273], ["O", "8f", 0.0602, 0.4028, 0.6327], ["O", "8f", 0.0769, 0.0655, 0.087], ["O", "8f", 0.0855, 0.2393, 0.5223], ["O", "8f", 0.0899, 0.1287, 0.693], ["O", "8f", 0.0918, 0.3019, 0.9437], ["O", "8f", 0.113, 0.038, 0.8863], ["O", "8f", 0.1161, 0.1549, 0.2844], ["O", "8f", 0.1291, 0.3491, 0.2322], ["O", "8f", 0.1527, 0.4516, 0.8219], ["O", "8f", 0.1935, 0.0822, 0.5273], ["O", "8f", 0.2419, 0.2731, 0.8348], ["O", "8f", 0.2441, 0.2375, 0.636], ["O", "8f", 0.2496, 0.3966, 0.9916]], "relaxed_in": "r²SCAN", "starting_structure": "a calculated one from the Materials Project"}, "values": {"stable_charges": null, "transition_levels": null, "formation_energy_with_fermi_level_at_valence_band_top_eV": null, "formation_energy_with_fermi_level_in_mid_gap_eV": null}, "ground_state": {"method": "r²SCAN", "program": "our DFT code", "energy_above_hull_meV_per_atom": 0, "magnetic_order": "none"}, "notes_on_the_results": {"notes": ["Charges from +3 to −1 were calculated, in a supercell of 80 atoms whose images lie 9.1 Å apart. There, at one mean-value k-point, away from Γ, VASP relaxed 16 defect structures with PBEsol, and then, with r²SCAN, the best at each charge that the defect held. A relaxation stops, often at its first step in the second functional, once it is predicted to gain under 4 meV more in the first or 8 meV in the second, and that gain is counted. One that runs out of steps may have up to 50 meV left. The size correction (after Kumagai and Oba) uses a static permittivity of 5.6 to 6.1 by axis. Of two sites it is on the one that is lowest at a charge of −1, by 0.05 eV in PBEsol. Its other charges were started only there, and on another site its levels may differ.", "The band edges are HSE06's, by our DFT code, 7.5 eV apart. Aligned by the mean electrostatic potential, HSE06's valence-band top lies 0.85 eV below r²SCAN's, and its conduction-band bottom 0.41 eV above r²SCAN's, whose gap is 6.24 eV with the supercell's settings. Unless it is said below, a deep level stays put while those edges move, so its depth changes by that edge's shift.", "The defect's levels aren't settled, since at a charge of +3 the whole cell rearranged. Started from the same rearrangement, the perfect supercell gains nothing that matters in PBEsol, so the rearrangement is the defect's own, and reaches too far for this cell.", "The study goes on without counting those runs of the defect, so none of the numbers below is settled. As the Fermi level rises through the gap, the defect's charge goes from 0 to −1. (0/−1) lies 2.20 eV above the valence-band top and 5.30 eV below the conduction-band bottom: its hole traps itself on a single O (one with 1 Mg and 1 P neighbours). That comes from the closed shell's own orbital, counted from the band edge, which avoids the self-interaction that spreads such a carrier. This level moves with that edge, so HSE06's shift is no part of its depth. A missing state could only deepen the acceptor level.", "At a charge of −1, it has 8 O at 2.15 to 2.45 Å, where Y had 8 O at 2.28 to 2.40 Å. At a charge of 0 the defect has the trapped hole. 75% of its orbital is on one O, with 10% on another O nearby. The first O's bond to P, of 1.47 Å, lengthens by 0.08 Å, and its bond to Mg, of 2.23 Å, lengthens by 0.52 Å. The O moves 0.44 Å relative to those neighbours.", "Formation energy, not settled: 0.57 eV with the Fermi level in mid-gap (2.13 eV at the valence-band top and −3.17 eV at the conduction-band bottom), under the conditions of growth that favour the defect most, with chemical potentials, counted from the elements at 0 K, of −7.70 eV for Mg and −12.08 eV for Y, in equilibrium with O₂ gas at 1000 K and 1 bar, solid P₂O₅ from the Materials Project and solid MgP₄O₁₁ from the Materials Project. Where the energy is below zero, the defect would form until it had moved the Fermi level.", "At a charge of 0 the defect can capture an electron from the conduction-band bottom, which frees 5.30 eV. Its luminescence isn't settled, since its levels aren't, so these numbers are only for information. The atoms then move, by 3.5 amu^½ Å in mass-weighted distance, and give 1.55 eV to phonons, so the emission peaks at 3.75 eV. Of that relaxation, 0.37 eV is the correction for the cell's size, mostly for the ions' polarisation beyond it. The motion and its forces are only those within the cell. By the forces that set off that motion, the phonons' mean energy is 96 meV, and so the Huang–Rhys factor is 16. That makes the band 0.91 eV wide at half its height in the cold, and 0.93 eV at 300 K. The two states' parabolas cross 2.3 eV up, which is the classical barrier to capture without light. Any error in HSE06's gap passes into these energies.", "At a charge of +3 at least one starting structure didn't settle, or rearranged the whole cell, and is left out.", "These further numbers aren't settled. A state at a charge of +1 isn't counted, since this method can't put a further, loosely held hole on the same footing as the trapped first one. A state at a charge of +3 isn't counted, since the whole cell rearranged. If they are counted, then by r²SCAN's own states, at +3, +2, +1, 0 and −1, without the trapped one, (+1/0) lies 0.75 eV above the valence-band top, and the uncounted state at a charge of +3 misses being stable by 1.84 eV. A carrier in a wide orbital is counted from its band edge there, and moves with it from r²SCAN to HSE06. The energy of so spread a hole depends on the cell. At its one k-point, the perfect crystal's highest filled level lies 0.07 eV below the valence-band top."]}, "run_times": {"this_property": ["Our DFT code, r²SCAN single point (80 atoms, 12 k-points): 15 s on 16 vCPUs (AMD EPYC).", "Our DFT code, HSE06 single point with band energies (80 atoms, 9 k-points, bands at 1 k-point): 5.8 min on 32 vCPUs (AMD EPYC).", "Our DFT code, r²SCAN single point with band energies (80 atoms, 30 k-points, bands at 4 k-points): 22 s on 16 vCPUs (AMD EPYC).", "Our DFT code, r²SCAN DFPT Γ-point phonons, permittivity and Born charges with their ground state (80 atoms, 12 k-points, further k-points of its own for the field's response): 7.9 min on 16 vCPUs (AMD EPYC).", "pydefect, finite-size charge corrections, 28 runs: 2 to 5 s each on 4 vCPUs, summing to 65 s.", "Its runs, timed or not, include those on the perfect crystal, and any on an element, but not those behind its hull of competing phases."]}}